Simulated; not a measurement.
{"what": "The passage of one Ta atom through monolayer h-BN with a four-atom hole (one N and its three neighbours) whose 6 rim atoms are replaced by O.", "series": ["Metals through monolayer h-BN with a four-atom hole (one N and its three neighbours) whose 6 rim atoms are replaced by O (the metal changes)", "Ta through openings in monolayer h-BN (the opening changes)"], "method": "Plane-wave PAW DFT in our DFT code, with a smooth cutoff about 540 eV, Gaussian smearing of 0.01 eV, a dipole correction and a search for lower electronic states at each minimum and top. Structures, and every value that names no other method, are from r²SCAN+rVV10 on Γ alone, at its own lattice constant. The values of HSE06+rVV10, rev-vdW-DF2, RPBE are single points at those structures, and not their own minima or saddles. HSE06's rVV10 has our DFT code's own fitted damping. RPBE has no dispersion. The periodic cell is neutral, with one guest, and the sheet free-standing, with no substrate, metal film or field. Energies are static, with no zero-point or thermal terms, and with collinear spin and no spin–orbit coupling.", "search": "The learned potential PET-MAD-S 1.6 proposed the structures: it dropped the atom on up to ten spots of each face (or of one, where they're alike) and put it at 16 random places in the sheet, all within 3.1 Å of the defect's middle. The minima and tops given here were then relaxed in r²SCAN+rVV10, with every atom free and the cell fixed, the tops by a climbing elastic band. The atom was also dropped into the widest channel in r²SCAN+rVV10 itself. The path is the lowest over all those hops, which may be joined through copies by symmetry. Hops that looked far lower than the highest weren't climbed. No path was tried on which the atom stays behind in place of one of the sheet's, so a lower route may exist.", "lab_check": "The barriers are unchecked, as we found no measured one for a metal's passage through a known opening. Against related measurements, mostly on supported sheets or bulk crystals, r²SCAN+rVV10 missed two of our marks. Taking a top under the free atom's energy plus 0.3 eV as passable, it gave 4 of 5 reported outcomes (3 of them inferred with DFT's help), but not the only one that was blocked, Au at bilayer silica. For K on graphene it gave a binding 46% (0.46 eV) stronger, and a height just over 7% lower, than those on graphite, against marks of 25% and 7%. It met our marks on 6 bond lengths in graphene's holes (1.2% off on average; 4 are EXAFS fits of N-doped carbon powders) and on adatoms' sites and magnetism (5 of 6 right, but not Co's site).", "known_errors": "The search can miss a lower path or minimum. A second one, with other random starts and twice the effort, moved 5 of 58 random cases' barriers by over 0.1 eV: one down by 0.4 eV (53%), and four up by 8 to 14%. Another learned potential led DFT to a barrier over 0.1 eV lower in 2 of 27 (by 4 to 5%), and to such a deeper minimum in 1 of 28 (by 7% of its binding). Cells about twice as large moved 10 barriers by 0.05 eV on average (1.5% of their mean, but 45% of the smallest), and their binding energies by up to 7%, though the cases that depend most on the k-mesh weren't among them. In 4 cases VASP, on the same structures, differed by up to 0.02 eV in the barrier (at most 8%) and up to 0.13 eV in the binding energy (29% of that one).", "definitions": "A minimum counts if the guest has pulled none of the sheet's atoms from its place and lies within 3.9 Å of the defect's axis, or else only where no other was found. A landing is the lowest such one that an atom dropped from that side relaxed into, which can lie within the sheet, or at which the proposed paths stopped at over 0.5 Å from the middle on that side, if the way from there has the same top. A barrier is the path's top over that landing, so it leaves out the energy to get away again afterwards. The binding energy is the free atom's and the empty sheet's, less that of the deepest minimum that counts, which needn't lie on the path. A height is over the sheet's middle plane, as that lies about the atom. The solid metal is bcc Ta.", "empty_sheet": {"cell": "B33O6N29", "unstrained_lattice_constant_A": 2.499, "faces_are_alike": true, "widest_straight_channel_radius_to_the_nuclei_A": 2.56, "buckling_A": 0.01, "cell_moment_muB": {"r²SCAN+rVV10": 0.0, "HSE06+rVV10": 0.0, "rev-vdW-DF2": 0.0, "RPBE": 0.0}, "highest_filled_and_lowest_empty_level_from_the_upper_vacuum_eV": {"r²SCAN+rVV10": [-6.24, -0.85], "HSE06+rVV10": [-6.8, -1.04]}, "about": "This is the lowest form that was found from starts near the plain cut. One whose atoms have hopped to other sites could be lower.", "largest_move_as_the_opening_relaxed_A": 0.1}, "free_atom_moment_muB": {"r²SCAN+rVV10": 3.0, "HSE06+rVV10": 3.0, "rev-vdW-DF2": 3.0, "RPBE": 3.0}, "energies": {"barrier_from_above_eV": {"r²SCAN+rVV10": 0.58, "HSE06+rVV10": 0.55, "rev-vdW-DF2": 0.53, "RPBE": 0.98}, "binding_energy_eV": {"r²SCAN+rVV10": 1.2, "HSE06+rVV10": 0.92, "rev-vdW-DF2": 1.01, "RPBE": 0.28}, "top_over_the_free_atom_eV": {"r²SCAN+rVV10": -0.48, "HSE06+rVV10": -0.3, "rev-vdW-DF2": -0.4, "RPBE": 0.64}, "top_over_the_deepest_minimum_eV": {"r²SCAN+rVV10": 0.72, "HSE06+rVV10": 0.62, "rev-vdW-DF2": 0.61, "RPBE": 0.91}, "deepest_minimum_over_the_solid_metal_eV": {"r²SCAN+rVV10": 7.11}, "top_over_the_solid_metal_eV": {"r²SCAN+rVV10": 7.83}, "deepest_minimum_over_an_adatom_on_the_perfect_sheet_eV": {"r²SCAN+rVV10": -0.39, "HSE06+rVV10": -0.24, "rev-vdW-DF2": -0.35, "RPBE": -0.18}, "top_over_an_adatom_on_the_perfect_sheet_eV": {"r²SCAN+rVV10": 0.33, "HSE06+rVV10": 0.38, "rev-vdW-DF2": 0.26, "RPBE": 0.74}}, "agreement": {"barrier_from_above": "The 4 functionals span 0.45 eV (78% of r²SCAN+rVV10's value), and agree on the sign.", "binding_energy": "The 4 functionals span 0.92 eV (77% of r²SCAN+rVV10's value), and agree on the sign.", "top_over_the_free_atom": "The 4 functionals span 1.12 eV (233% of r²SCAN+rVV10's value), and differ in sign."}, "rates": {"about": "log₁₀ of the passages a second of an atom at the upper landing, by Arrhenius's law with an assumed, and not calculated, attempt frequency of 10¹³ per second. It leaves out getting away on the far side, and the atom's leaving by easier ways.", "at_100_C": {"r²SCAN+rVV10": 5.2, "HSE06+rVV10": 5.6, "rev-vdW-DF2": 5.8, "RPBE": -0.2, "spread_in_decades": 6.1}, "at_400_C": {"r²SCAN+rVV10": 8.7, "HSE06+rVV10": 8.9, "rev-vdW-DF2": 9.0, "RPBE": 5.7, "spread_in_decades": 3.4}}, "landing_from_above": {"height_A": 1.63, "nearest_neighbours_A": {"O": [2.18, 2.28], "B": [2.3]}, "guest_hirshfeld_moment_muB": 2.69, "guest_bader_charge_e": 0.61, "largest_move_of_a_sheet_atom_A": 0.37, "cell_moment_muB": {"r²SCAN+rVV10": 3.0, "HSE06+rVV10": 3.0, "rev-vdW-DF2": 3.0, "RPBE": 3.0}, "highest_filled_and_lowest_empty_level_from_the_upper_vacuum_eV": {"r²SCAN+rVV10": [-3.74, -2.38], "HSE06+rVV10": [-4.2, -2.03]}}, "deepest_minimum": {"height_A": 0.37, "nearest_neighbours_A": {"O": [2.15, 2.32, 2.4], "B": [2.16]}, "guest_hirshfeld_moment_muB": 2.65, "guest_bader_charge_e": 0.89, "largest_move_of_a_sheet_atom_A": 0.75, "cell_moment_muB": {"r²SCAN+rVV10": 3.0, "HSE06+rVV10": 3.0, "rev-vdW-DF2": 3.0, "RPBE": 3.0}, "highest_filled_and_lowest_empty_level_from_the_upper_vacuum_eV": {"r²SCAN+rVV10": [-2.76, -1.26], "HSE06+rVV10": [-3.25, -1.34]}}, "top_of_the_path": {"height_A": -0.08, "nearest_neighbours_A": {"O": [2.2, 2.21]}, "guest_hirshfeld_moment_muB": 2.66, "guest_bader_charge_e": 0.44, "largest_move_of_a_sheet_atom_A": 0.27, "cell_moment_muB": {"r²SCAN+rVV10": 3.0, "HSE06+rVV10": 3.0, "rev-vdW-DF2": 3.0, "RPBE": 3.0}, "highest_filled_and_lowest_empty_level_from_the_upper_vacuum_eV": {"r²SCAN+rVV10": [-2.0, -1.31], "HSE06+rVV10": [-2.05, -1.37]}, "energy_of_bending_the_sheet_alone_eV": 0.19}, "path": {"about": "From above to below, in r²SCAN+rVV10. Energies count from the landing from above, and the images' include the smearing's entropy.", "steps": [{"minimum_eV": 0.0, "height_A": 1.63, "nearest_neighbours_A": {"O": [2.18, 2.28], "B": [2.3]}}, {"hop": "climbed", "top_eV": 0.58, "images_height_A": [1.63, 1.62, 1.06, 0.38, 0.08, -0.08, -0.57, -1.52, -1.63], "images_eV": [0.0, 0.13, 0.06, -0.13, 0.58, 0.58, -0.1, 0.05, 0.0], "images_cell_moment_muB": [3.0, 3.0, 3.0, 3.0, 3.0, 3.0, 3.0, 3.0, 3.0], "its_dips_relaxed": [{"minimum_eV": -0.14, "height_A": 0.37, "nearest_neighbours_A": {"O": [2.15, 2.32, 2.4], "B": [2.16]}}, {"minimum_eV": -0.14, "height_A": -0.37, "nearest_neighbours_A": {"O": [2.15, 2.32, 2.41], "B": [2.15]}}]}, {"minimum_eV": 0.0, "height_A": -1.63, "nearest_neighbours_A": {"O": [2.18, 2.28], "B": [2.3]}}], "crosses_this_far_from_the_axis_A": 0.5}, "structures": {"about": "Cartesian positions in Å, from r²SCAN+rVV10, of the guest and of 24 of the sheet's atoms about its way.", "cell": [[14.996, 0.0, 0.0], [-7.498, 12.987, 0.0], [0.0, 0.0, 14.0]], "empty": ["B -2.44 2.88 0.00", "O -1.20 2.26 0.00", "B 1.28 -3.55 0.00", "N 2.50 -4.32 0.00", "O 1.35 -2.17 0.00", "O 2.56 -0.09 0.00", "B 0.00 2.93 0.00", "O 1.20 2.26 0.00", "N 0.00 4.36 0.00", "B 2.53 -1.46 0.00", "N 3.78 -2.18 0.00", "B 3.71 0.67 0.00", "N 4.99 -0.01 0.00", "B 2.44 2.88 0.00", "N 3.68 2.13 0.00", "N 2.49 4.33 0.00", "N -3.78 -2.18 0.00", "B -3.71 0.67 0.00", "O -2.56 -0.09 0.00", "N -3.68 2.13 0.00", "B -1.28 -3.55 0.00", "N 0.00 -4.25 0.00", "B -2.53 -1.46 0.00", "O -1.35 -2.17 0.00"], "landing_from_above": ["Ta 1.32 1.30 1.61", "B -2.45 2.89 -0.21", "O -1.23 2.27 -0.37", "B 1.27 -3.55 0.14", "N 2.50 -4.31 0.07", "O 1.36 -2.16 0.24", "O 2.57 -0.07 0.27", "B -0.03 2.93 -0.25", "O 1.17 2.23 -0.35", "N 0.00 4.35 -0.05", "B 2.54 -1.47 0.18", "N 3.77 -2.17 0.02", "B 3.77 0.70 0.06", "N 5.01 -0.01 -0.04", "B 2.41 2.84 0.30", "N 3.72 2.12 0.02", "N 2.48 4.32 0.18", "N -3.77 -2.18 0.00", "B -3.71 0.67 -0.09", "O -2.55 -0.09 -0.03", "N -3.69 2.13 -0.14", "B -1.28 -3.55 0.09", "N 0.00 -4.25 0.12", "B -2.53 -1.46 0.01", "O -1.35 -2.17 0.06"], "deepest_minimum": ["Ta 0.75 -0.14 0.23", "B -2.45 2.89 0.06", "O -1.20 2.26 0.04", "B 1.27 -3.57 -0.25", "N 2.50 -4.32 -0.03", "O 1.37 -2.23 -0.56", "O 2.68 -0.06 -0.74", "B -0.01 2.94 0.07", "O 1.19 2.21 0.05", "N 0.00 4.36 0.08", "B 2.48 -1.42 0.05", "N 3.75 -2.16 0.15", "B 3.76 0.68 -0.32", "N 5.00 0.00 -0.06", "B 2.46 2.87 -0.05", "N 3.70 2.14 -0.17", "N 2.49 4.31 0.00", "N -3.78 -2.18 0.06", "B -3.71 0.67 0.07", "O -2.55 -0.09 0.10", "N -3.68 2.13 0.05", "B -1.27 -3.56 -0.04", "N -0.01 -4.26 -0.15", "B -2.54 -1.47 0.07", "O -1.34 -2.16 0.06"], "top_of_the_path": ["Ta 0.41 0.20 -0.03", "B -2.46 2.90 -0.06", "O -1.21 2.28 -0.08", "B 1.28 -3.59 0.14", "N 2.51 -4.33 0.03", "O 1.38 -2.20 0.28", "O 2.57 -0.12 0.22", "B -0.03 2.98 -0.06", "O 1.17 2.28 -0.04", "N -0.01 4.39 -0.06", "B 2.56 -1.52 0.13", "N 3.79 -2.20 0.00", "B 3.73 0.67 0.11", "N 4.99 -0.01 0.04", "B 2.44 2.89 0.00", "N 3.67 2.12 0.05", "N 2.48 4.33 -0.01", "N -3.77 -2.18 -0.01", "B -3.71 0.68 -0.03", "O -2.54 -0.08 -0.03", "N -3.69 2.13 -0.04", "B -1.27 -3.55 0.06", "N 0.00 -4.27 0.10", "B -2.53 -1.46 0.00", "O -1.34 -2.16 0.05"]}, "run_times": ["relaxation with r²SCAN+rVV10 in our DFT code (2 atoms): 4 s on 8 vCPUs (AMD EPYC).", "starting structures, relaxed by the learned potential PET-MAD-S 1.6 (68 atoms): 58 s on 4 vCPUs (AMD EPYC).", "r²SCAN+rVV10 relaxations in our DFT code, with searches for lower electronic states, 10 runs (68 to 69 atoms): 30 to 403 s each on 16 vCPUs (AMD EPYC).", "a search for resting places and paths, by the learned potential PET-MAD-S 1.6 (69 atoms): 98 s on 8 vCPUs (AMD EPYC).", "r²SCAN+rVV10 climbing elastic band in our DFT code, with a search for lower electronic states at its top (69 atoms): 1,515 s on 16 vCPUs (AMD EPYC).", "single points in our DFT code, with searches for lower electronic states, by r²SCAN+rVV10, rev-vdW-DF2, RPBE, 5 runs (1 to 69 atoms): 60 to 178 s each on 16 vCPUs (AMD EPYC).", "HSE06+rVV10 single point in our DFT code, started from r²SCAN+rVV10's, with searches for lower electronic states, 3 runs (69 atoms): 23 to 34 s each on one H200.", "single points in our DFT code, with searches for lower electronic states, by r²SCAN+rVV10 (68 atoms): 20 s on 16 vCPUs (AMD EPYC).", "HSE06+rVV10 single point in our DFT code, started from r²SCAN+rVV10's, with searches for lower electronic states, 2 runs (1 to 68 atoms): 20 to 27 s each on one H100.", "r²SCAN+rVV10 relaxation of the solid metal in our DFT code (1 atoms): 10 s on 8 vCPUs (AMD EPYC)."]}